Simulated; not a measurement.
{"formula": "HfZn12", "space_group": "I4/mmm", "property": "relaxed structure and formation energy", "method": {"name": "r²SCAN", "program": "dft", "known_error": "On alloys and other crystals with few anions or none in our tests, it missed measured formation enthalpies by 0.05 eV per atom and volumes by 1.5% on average. Its competing phases and elements may have used any of our builds. Put on one zero, their energies agreed within 0.13 meV per atom in nine of ten, but about one magnetic run in fifty ended in another state."}, "notes": ["A learned potential took the relaxation's first steps, and DFT finished it. No distortion of lower symmetry was looked for, except any that an order of spins or orbitals brings, so the crystal may be unstable against one.", "The values with spin–orbit coupling rest on a further run, with no atom moved. All the others leave it out.", "The hull is built from a list of measured and predicted phases of these elements, in the same method. Most of those were relaxed by a learned potential and then loosely by DFT, which in a few left the potential's cell as it was.", "In our tests the cohesive energies of 22 transition metals missed by 0.4 eV per atom on average, and a compound carries its elements' errors in proportion.", "The states at the Fermi level are averaged over about 0.1 eV.", "A label such as Zn1 counts that element's sites, in the structure's order.", "The formation energy is relative to hcp Hf and hcp Zn.", "Our list of phases has no other structure of this formula, so none was compared."], "structure": {"cell": {"a": 8.575, "c": 5.118}, "sites": [["Hf", "2a", 0, 0, 0], ["Zn", "8f", 0.25, 0.25, 0.25], ["Zn", "8i", 0.3513, 0, 0], ["Zn", "8j", 0.2881, 0.5, 0]], "relaxed_in": "r²SCAN", "before_relaxation": {"source": "a calculated one from the Alexandria database", "space_group": "I4/mmm", "cell": {"a": 8.694, "c": 5.206}, "sites": [["Hf", "2a", 0, 0, 0], ["Zn", "8f", 0.25, 0.25, 0.25], ["Zn", "8i", 0.3504, 0, 0], ["Zn", "8j", 0.2899, 0.5, 0]]}}, "values": {"formation_energy_eV_per_atom": -0.106, "energy_above_hull_meV_per_atom": 0, "cohesive_energy_eV_per_atom": 1.95, "band_gap_eV": 0.0, "states_at_fermi_level_per_eV_per_atom": 0.24, "unenhanced_sommerfeld_coefficient_mJ_per_K2_per_mol_of_atoms": 0.56, "density_g_per_cm3": 8.5, "volume_Å3_per_atom": 14.48, "magnetic_order": "none", "formation_energy_with_spin_orbit_eV_per_atom": -0.105, "band_gap_with_spin_orbit_eV": 0.0, "states_at_fermi_level_with_spin_orbit_per_eV_per_atom": 0.24, "dimensions_of_bonding": 3, "is_polar": false, "nearest_neighbours_Å": {"Zn–Zn": 2.52, "Hf–Zn": 3.01}, "neighbours": {"Hf": "20 Zn (4 at 3.01, 8 at 3.14 and 8 at 3.29 Å)", "Zn1": "10 Zn (4 at 2.52, 2 at 2.56 and 4 at 2.64 Å) and 2 Hf at 3.29 Å [icosahedron]", "Zn2": "13 Zn at 2.55 to 3.13 Å and 1 Hf at 3.01 Å", "Zn3": "10 Zn at 2.52 to 2.82 Å and 2 Hf at 3.14 Å [distorted icosahedron]"}, "lowest_mixture_of_other_formulas": [{"formula": "Hf5Zn39", "space_group": "C2/m", "share_of_atoms": 0.677, "formation_energy_eV_per_atom": -0.155, "structure_is_by_analogy": true}, {"formula": "Zn", "share_of_atoms": 0.323}], "energy_above_that_mixture_meV_per_atom": -1}, "notes_on_the_results": {"notes": ["The relaxed crystal is itself among the listed phases, one from Alexandria.", "No lower state came from starting with parallel or opposed spins."]}, "run_times": {"relaxation_and_ground_state": ["The learned potential PET-MAD, first guess at the structure, which DFT may not use (13 atoms): 17 s on 4 vCPUs (AMD EPYC).", "r²SCAN single point, 7 runs (13 atoms): from 10 s (45 k-points, spin-polarised) to 38 s (500 k-points) on 4 vCPUs (AMD EPYC), summing to 2.3 min.", "r²SCAN single point, 3 runs (26 atoms, spin-polarised, light settings): from 11 s (80 k-points) to 18 s (96 k-points) on 16 vCPUs (AMD EPYC), summing to 46 s.", "r²SCAN relaxation, 2 runs (13 atoms, 4 steps): 9 s (180 k-points) and 13 s (500 k-points) on 16 vCPUs (AMD EPYC).", "r²SCAN single point with band energies (13 atoms, 256 k-points, bands at 140 k-points): 13 s on 16 vCPUs (AMD EPYC).", "r²SCAN single point with density of states (13 atoms, 6×6×6 k-mesh, 12×12×12 k-mesh for the density of states): 13 s on 16 vCPUs (AMD EPYC).", "r²SCAN+SOC single point with density of states (13 atoms, 6×6×6 k-mesh, 12×12×12 k-mesh for the density of states): 42 s on 16 vCPUs (AMD EPYC).", "Together these used 47 vCPU-minutes."]}}